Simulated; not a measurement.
{"formula": "Ca2(AsO4)Cl", "space_group": "Pbcm", "property": "large polarons", "method": {"name": "r²SCAN, by Fröhlich's model and Feynman's solution of it, from the band masses, the Born charges and the vibrations at Γ", "program": "dft", "known_error": "In our tests on six simple semiconductors and halides, the electrons' coupling lay within 20% of the value that follows from measurements in five (listed by Devreese, arXiv:cond-mat/0004497) and was half of it in CuCl (whose measured phonon we took from memory), and holes, edges of d or f bands and compounds of Pb, Bi or Po weren't tested."}, "notes": ["Spin–orbit coupling is left out. Where an edge is made of the levels of As, other than s levels, it can change that carrier's mass severalfold, and the other values change with the mass.", "Masses are in electron masses, at the polar phonons' energy from each band edge, and α is the Fröhlich coupling. The model leaves out short-range forces, which can trap a carrier whatever its α.", "Here k is in the reciprocal vectors of the cell that is given.", "The remaining notes are on the crystal's structure and ground state.", "The gap in r²SCAN is typically 20 to 30% too narrow, by our tests."], "values": {"electron_frohlich_coupling": 2.71, "electron_polaron_binding_meV": 142, "electron_polaron_mass_m_e": 0.9, "hole_frohlich_coupling": 7.15, "hole_polaron_binding_meV": null, "hole_polaron_mass_m_e": null, "mean_longitudinal_polar_phonon_meV": 50}, "structure": {"cell": {"a": 6.304, "b": 7.102, "c": 11.028}, "sites": [["Ca", "4c", 0.1238, 0.25, 0], ["Ca", "4d", 0.3606, 0.5241, 0.25], ["As", "4c", 0.6275, 0.25, 0], ["O", "8e", 0.2101, 0.5667, 0.0281], ["O", "8e", 0.4676, 0.2361, 0.6231], ["Cl", "4d", 0.009, 0.8036, 0.25]], "relaxed_in": "r²SCAN", "starting_structure": "a measured one from the Crystallography Open Database"}, "ground_state": {"method": "r²SCAN", "program": "dft", "energy_above_hull_meV_per_atom": 0, "magnetic_order": "none"}, "notes_on_the_results": {"notes": ["ε∞ is 3.01 and ε₀ is 9.30, and 1/ε∞ − 1/ε₀, as a mean over directions, is 0.225. The longitudinal polar modes that screen most lie between 33 and 109 meV. One mean stands for them only roughly.", "Electrons, at Γ: the conductivity mass is 0.51, and α uses ⟨√m⟩² = 0.51. Summed over the polar modes, α is 2.71, and with a mean phonon of 50 meV the length √(ħ/2mω) is 12.2 Å. The polaron is bound by 142 meV, and its mass is 0.90.", "Holes, at the zone-boundary point k = (0.5, 0, 0): the conductivity mass is 2.1, and α uses ⟨√m⟩² = 3.5. Summed over the polar modes, α is 7.15, and with a mean phonon of 50 meV the length √(ħ/2mω) is 4.6 Å. The polaron is bound by 420 meV, and its mass is 110. With the band's anisotropy, the coupling adds to the polaron's mass, to first order, as α = 12.07 would in a round band. By direction and band, the masses run from about 0.70 to 22 or more, so one mass stands for them only roughly. The polaron's binding and mass count as no value, since so strongly coupled a carrier may well trap itself and hop, which a large polaron's model doesn't describe. The conductivity mass and the polaron's mass are unsure, since they depend on how the band is interpolated and averaged between the calculated directions. At Γ the valence bands are within 0.03 eV of this edge, which a parabola with that conductivity mass wouldn't be, so the holes' values are rough.", "Each band within 0.12 eV of an edge is calculated out to 0.4 Å⁻¹ from it, and interpolated smoothly between the calculated directions. The conductivity mass is from the carriers' mean squared speed in those bands, by Boltzmann's weights. Their kT is set to two fifths of the phonons' energy, so that a parabolic band's current would be carried at that energy.", "For the coupling and the range of masses, a band is taken as a parabola in each direction, which understates α and the polaron's mass where it flattens further out. Where it doesn't reach the phonons' energy, the parabola is fitted where it comes nearest to that, and is rough. In the coupling, a split-off band counts by its Boltzmann factor at 300 K, or is left out if it's over 0.04 eV away and flat in some direction. A polaron's mass is the conductivity mass times the factor that Feynman's whole solution gives for the ellipsoid that best fits its band."]}, "run_times": {"this_property": ["r²SCAN DFPT Γ-point phonons, permittivity and Born charges with their ground state (32 atoms, 24 k-points, further k-points of its own for the field's response): 1.8 min on 16 vCPUs (Intel Xeon).", "r²SCAN single point with band energies, 2 runs (32 atoms, 24 k-points, bands at 56 k-points): 17 to 30 s each on 16 vCPUs.", "Together these used 42 vCPU-minutes."]}}